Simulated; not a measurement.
{"formula": "Cr3Nb(PO4)6", "space_group": "R3", "property": "band gap", "method": {"name": "HSE06, without phonons or spin–orbit coupling", "program": "dft", "known_error": "In our tests on 44 magnetic insulators of 3d metals, HSE06 missed the measured gap, mostly an edge of absorption, by 0.7 eV on average, and was usually too wide."}, "notes": ["Those differ slightly, which adds to the error of any difference between the runs, and can by itself fail a check.", "The least direct gap is taken within one spin.", "HSE06's band edges were sought on its k-mesh, at points where the ground state's bands lie at or near their edges, and where its own levels pointed to a narrower gap. So a place that symmetry doesn't fix is usually taken from those bands, and is only rough.", "HSE06 can hold up moments and open a false gap in a compound that is really a metal, as many with one d electron or a mixed valence are.", "Coordinates of k are in the reciprocal axes of the conventional cell.", "The remaining notes are on the crystal's structure and ground state.", "r²SCAN+U can choose the wrong magnetic order, or give one to a crystal that really has none."], "caution": "The crystal's structure or ground state is in some doubt; see the notes after the results.", "structure": {"cell": {"a": 8.313, "c": 21.747}, "sites": [["Cr", "3a", 0, 0, 0], ["Cr", "3a", 0, 0, 0.2137], ["Cr", "3a", 0, 0, 0.5041], ["Nb", "3a", 0, 0, 0.721], ["P", "9b", 0.0061, 0.2879, 0.6067], ["P", "9b", 0.011, 0.7287, 0.1105], ["O", "9b", -0.0135, 0.7996, 0.7703], ["O", "9b", 0.018, 0.8232, 0.0494], ["O", "9b", 0.0641, 0.2142, 0.2612], ["O", "9b", 0.0753, 0.2112, 0.5558], ["O", "9b", 0.1479, 0.4716, 0.3338], ["O", "9b", 0.1546, 0.4919, 0.6144], ["O", "9b", 0.1928, 0.7322, 0.8292], ["O", "9b", 0.2028, 0.7545, 0.123]], "relaxed_in": "r²SCAN+U (U = 1 eV on Cr)", "starting_structure": "a calculated one from the Alexandria database"}, "values": {"band_gap_eV": 0.9, "gap_type": "indirect, but nearly direct", "valence_top_at": "near k = (0.69, −0.34, 0.08)", "conduction_bottom_at": "zone-boundary point k = (0, 0.5, 1)", "least_direct_gap_eV": 0.93, "least_direct_gap_at": "near k = (0.26, 0.37, 0.92)", "sizes_of_the_largest_moments_within_atomic_spheres_μB": {"Cr": 1.71}}, "ground_state": {"method": "r²SCAN+U", "program": "dft", "energy_above_hull_meV_per_atom": 55, "band_gap_eV": 0.05, "magnetic_order": "ferromagnetic"}, "notes_on_the_results": {"notes": ["At their nearest, the two edges' k-points lie 0.24 Å⁻¹ apart.", "Both edges belong to the majority spin.", "The remaining notes are on the crystal's structure and ground state.", "The Cr ions lie on a symmetry axis and, by a rough count from the net moment, may have their d level partly filled, and no run started from a Jahn–Teller distortion that alternates from ion to ion. So r²SCAN+U could have missed a gap that needs such a distortion, or an order of the orbitals or charges."]}, "run_times": {"this_property": ["HSE06 single point with band energies, 3 runs (34 atoms, 16 k-points, spin-polarised): from 2.7 min (bands at 6 k-points) to 6.7 min (bands at 19 k-points) on 16 vCPUs (AMD EPYC), summing to 16 min.", "PBEsol+U single point, 3 runs (34 atoms, 9 k-points, spin-polarised): 27 s to 4.7 min each on 4 vCPUs (AMD EPYC), summing to 8.8 min.", "PBEsol+U search for the lowest filling of the orbitals (34 atoms, 9 k-points, spin-polarised, light settings): 5.2 min on 4 vCPUs (AMD EPYC).", "PBEsol+U single point, 3 runs (34 atoms, 9 k-points, spin-polarised): 28 to 49 s each on 4 vCPUs (AMD EPYC), summing to 1.9 min.", "HSE06 single point with band energies (34 atoms, 16 k-points, bands at 6 k-points, spin-polarised): 31 min on 16 vCPUs (AMD EPYC).", "Together these used 13 vCPU-hours."]}}